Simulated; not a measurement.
{"formula": "Fe2TiO4", "space_group": "P2_1", "property": "magnetic ground state among collinear orders", "method": {"name": "r²SCAN+U (U = 2.5 eV on Fe and 1.4 eV on Ti)", "program": "dft", "known_error": "On oxides and halides with a U in our tests, it told rightly whether a magnet has a net moment or is an antiferromagnet in 158 of 184, missed measured ordered moments by 0.3 μB on average, and gave an order to 10 of 11 that really have none. Its competing phases and elements may have used any of our builds. Put on one zero, their energies agreed within 0.13 meV per atom in nine of ten, but about one magnetic run in fifty ended in another state."}, "notes": ["The moments are spins alone, and a site's is that within a sphere whose radius is about 0.4 of its atom's shortest bond.", "A label such as Fe1 counts that element's sites, in the structure's order.", "In our tests on oxides, the gap in r²SCAN with a U missed measured ones by 0.5 eV on average, and was about as often too wide as too narrow.", "With a U, an order of the d orbitals can distort a crystal far more than it really does."], "caution": "Some of these results are doubtful; see the notes after them.", "structure": {"cell": {"a": 2.986, "b": 9.948, "c": 5.068, "beta": 95.42}, "sites": [["Fe", "2a", 0.0209, 0, 0.2829], ["Fe", "2a", 0.2085, 0.3571, 0.2221], ["Ti", "2a", 0.4225, 0.6977, 0.2362], ["O", "2a", 0.0413, 0.2822, 0.5549], ["O", "2a", 0.1122, 0.1555, 0.0003], ["O", "2a", 0.3782, 0.8856, 0.0462], ["O", "2a", 0.4139, 0.5412, 0.4429]], "relaxed_in": "r²SCAN+U (U = 2.5 eV on Fe and 1.4 eV on Ti)", "starting_structure": "a calculated one from the Materials Project"}, "values": {"magnetic_order": "antiferromagnetic", "kind_of_order_is_decided_in_this_method": true, "net_moment_μB_per_formula_unit": 0.0, "site_moments_μB": {"Fe1": [3.38, -3.38], "Fe2": [3.28, -3.28]}, "list_of_orders": [{"order": "spins opposed in none of the Fe1–Fe2 pairs at 2.95 Å, all of the Fe1–Fe1 pairs at 2.99 Å, all of the Fe1–Fe2 pairs at 3.02 Å, none at 3.61 Å, all at 3.87 Å and all at 4.50 Å", "energy_meV_per_magnetic_atom": -48}, {"order": "spins opposed in none of the Fe1–Fe2 pairs at 2.95 Å, all of the Fe1–Fe1 pairs at 2.99 Å, none of the Fe1–Fe2 pairs at 3.02 Å, all at 3.61 Å, all at 3.87 Å and all at 4.50 Å", "energy_meV_per_magnetic_atom": -47}, {"order": "the ground state's order (spins opposed in none of the Fe1–Fe2 pairs at 2.95 Å, all of the Fe1–Fe1 pairs at 2.99 Å, all of the Fe1–Fe2 pairs at 3.02 Å, all at 3.61 Å, all at 3.87 Å and all at 4.50 Å)", "energy_meV_per_magnetic_atom": -47}, {"order": "parallel spins", "energy_meV_per_magnetic_atom": 0}]}, "measured": ["Measured on Fe2TiO4 (spinel, Fd-3m): saturation moment per atom 0.0514 μB.", "Measured on Fe2TiO4 (ulvöspinel, Fd-3m): saturation moment per atom 0.029 μB (in a saturating field, approximate; weak net moment of a nominal antiferromagnet)."], "ground_state": {"method": "r²SCAN+U", "program": "dft", "energy_above_hull_meV_per_atom": 45}, "notes_on_the_results": {"notes": ["By their coarse meshes of k-points, the list's energies can be several meV off.", "The crystal's relaxation began in space group Cmc2_1 with 14 atoms in the primitive cell, and didn't keep that symmetry.", "Another structure of this formula, one built by analogy with a form of Mn₂TiO₄, in space group P4_3, lies 40 meV per atom below the crystal.", "Another structure of this formula, in space group C2/m, lies 34 meV per atom below the crystal.", "The lowest calculated mixture of competing phases rests on the fitted energy of Fe, with which that metal's compounds are usually off by 0.1 eV for each of its atoms, and seldom by over 0.3. Alloys and other metal-rich compounds of Fe are left out in r²SCAN+U, and one of them might lower the mixture.", "Spins are parallel out to 2.95 Å, and opposed in all of the Fe1–Fe1 pairs at 2.99 Å and in all of the Fe2–Fe2 pairs at 2.99 Å. The pairs that O bridges at over 140° are Fe–O–Fe at 3.87 Å (154°) and 4.50 Å (159°), all opposed.", "No state is clearly lower than this one, of those found from 32 collinear starts. The list's distances and energies, per Fe, are from rougher runs with fewer k-points, on one structure close to the final one. With the two compared states relaxed and with the full k-points, this state lies 43 meV per Fe below parallel spins. The order that is lowest in the list has no final run to set against this one, so the pattern of the opposed spins is in doubt. With the full k-points, and relaxed, the order that promised the most (at −47 in the rougher runs) lies 0.5 meV per Fe below this state. The list leaves out further states, from −46 up.", "Parallel spins gain 61 meV per Fe by a distortion that changes the crystal's symmetry, to which an opposed order led, and the comparison allows for that.", "The electrons with a U may settle in several states, and this is the lowest that a search found in this cell. The orbitals with a U have less symmetry than the starting structure, and the atoms were free to follow."]}}